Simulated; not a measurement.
{"formula": "Au2B2Se3S", "space_group": "C2", "property": "relaxed structure and formation energy", "method": {"name": "r²SCAN", "program": "our DFT code", "known_error": "On compounds other than oxides and halides in our tests, it missed measured formation enthalpies by 0.06 eV per atom and volumes by 1.6% on average. Its competing phases and elements may have used any of our builds. Put on one zero, their energies agreed within 0.13 meV per atom in nine of ten, but about one magnetic run in fifty ended in another state."}, "notes": ["The values with spin–orbit coupling rest on a further run, with no atom moved. All the others leave it out. In our tests on six compounds, our DFT code and VASP differed by 0.01 eV per atom on average in the coupling's effect on the formation energy.", "The hull is built from a list of measured and predicted phases of these elements, in the same method. Most of those were relaxed by a learned potential and then loosely by DFT, which in a few left the potential's cell as it was.", "In our tests the cohesive energies of 22 transition metals missed by 0.4 eV per atom on average, and a compound carries its elements' errors in proportion.", "A label such as Se1 counts that element's sites, in the structure's order.", "Our list of phases has no other structure of this formula, so none was compared.", "The gap in r²SCAN is typically 20 to 30% too narrow, by our tests."], "caution": "Some of these results are doubtful; see the notes after them.", "structure": {"cell": {"a": 10.797, "b": 5.687, "c": 5.507, "beta": 120.98}, "sites": [["Au", "4c", 0.1133, 0, 0.7947], ["B", "4c", 0.1219, 0.5025, 0.3771], ["Se", "2a", 0, 0.69, 0], ["Se", "4c", 0.2313, 0.2325, 0.3024], ["S", "2b", 0, 0.3539, 0.5]], "relaxed_in": "r²SCAN", "before_relaxation": {"source": "a guess, made by putting other elements into a structure that a learned potential had relaxed, and scaling its cell", "space_group": "C2", "cell": {"a": 11.907, "b": 5.3, "c": 5.312, "beta": 116.47}, "sites": [["Au", "4c", 0.1178, 0, 0.8506], ["B", "4c", 0.1238, 0.4815, 0.3775], ["Se", "2a", 0, 0.7698, 0], ["Se", "4c", 0.25, 0.2361, 0.2155], ["S", "2b", 0, 0.2142, 0.5]]}}, "values": {"formation_energy_eV_per_atom": -0.01, "energy_above_hull_meV_per_atom": 235, "cohesive_energy_eV_per_atom": 3.73, "band_gap_eV": 1.28, "gap_is_direct": false, "least_direct_gap_eV": 1.29, "density_g_per_cm3": 7.84, "volume_Å3_per_atom": 18.12, "magnetic_order": "none", "formation_energy_with_spin_orbit_eV_per_atom": 0.001, "band_gap_with_spin_orbit_eV": 1.21, "least_direct_gap_with_spin_orbit_eV": 1.23, "dimensions_of_bonding": 3, "is_polar": true, "nearest_neighbours_Å": {"B–S": 1.95, "B–Se": 2.09, "Au–S": 2.48}, "neighbours": {"Au": "1 S at 2.48 Å, 3 Se (1 at 2.52, 1 at 2.70 and 1 at 2.74 Å) and 1 Au at 2.89 Å [AuSSe₃, with angles of 88 to 129°]", "B": "1 S at 1.95 Å and 3 Se (1 at 2.09, 1 at 2.10 and 1 at 2.11 Å)", "Se1": "2 B at 2.09 Å (119° apart) and 2 Au at 2.70 Å", "Se2": "2 B at 2.10 and 2.11 Å (123° apart) and 2 Au at 2.52 and 2.74 Å", "S": "2 B at 1.95 Å (129° apart) and 2 Au at 2.48 Å"}, "lowest_mixture_of_other_formulas": [{"formula": "AuSe", "space_group": "C2/m", "share_of_atoms": 0.5, "formation_energy_eV_per_atom": -0.132, "structure_is_from": "the Materials Project"}, {"formula": "BS", "space_group": "C2/m", "share_of_atoms": 0.25, "formation_energy_eV_per_atom": -0.479, "structure_is_from": "our own calculations"}, {"formula": "BSe", "space_group": "C2/m", "share_of_atoms": 0.25, "formation_energy_eV_per_atom": -0.238, "structure_is_from": "our own calculations"}], "energy_above_that_mixture_meV_per_atom": 235}, "notes_on_the_results": {"notes": ["DFT reaches this structure both by itself and after a learned potential has taken the relaxation's first steps. No distortion of lower symmetry was looked for, except any that an order of spins or orbitals brings, so the crystal may be unstable against one.", "The crystal's relaxation moved far from the starting structure.", "Through its 3 Se and 1 S, Au shares corners with 4 Au (Au–S/Se–Au 71 to 99°) and 8 B. Through its 3 Se and 1 S, B shares corners with 8 Au and 4 B (B–S/Se–B 119 to 129°).", "The formation energy is relative to fcc Au, α-rhombohedral B, trigonal Se and orthorhombic S₈.", "No moments survive from a start with parallel spins.", "The band gap is indirect, from a point near k = (0, 0.67, 0) to Γ. The least direct gap lies at Γ. Here k is in the reciprocal axes of the conventional cell."]}, "run_times": {"relaxation_and_ground_state": ["The learned potential PET-MAD, first guess at the structure, which DFT may not use (8 atoms): 11 s on 4 vCPUs (Intel Xeon).", "Our DFT code, r²SCAN single point, 4 runs (8 atoms): from 9 s (48 k-points) to 22 s (245 k-points) on 4 vCPUs (AMD EPYC), summing to 64 s.", "Our DFT code, r²SCAN relaxation, 3 runs (8 atoms): from 9 s (48 k-points, 2 steps) to 41 s (96 k-points, 11 steps) on 4 vCPUs (AMD EPYC), summing to 73 s.", "Our DFT code, r²SCAN single point with band energies, 2 runs (8 atoms, 4×4×4 k-mesh): 18 s (bands at 25 k-points) and 24 s (bands at 112 k-points) on 4 vCPUs.", "Our DFT code, r²SCAN+SOC single point with band energies (8 atoms, 48 k-points, bands at 12 k-points): 30 s on 4 vCPUs (AMD EPYC).", "Together these used 15 vCPU-minutes."]}}